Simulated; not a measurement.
{"formula": "Tl2NiO4", "space_group": "Ima2", "property": "effective masses", "method": {"name": "r²SCAN+U without spin–orbit coupling or phonons, as the bare bands' conductivity masses, averaged over each edge's carriers at 300 K", "program": "The DFT code and BoltzTraP2 26.3.1", "known_error": "We have no test on magnets, whose masses depend strongly on the functional and the U."}, "notes": ["A carrier's mass is the harmonic mean over directions.", "The distance to the next band is the least at one k-point, among the states within 0.1 eV of the edge.", "The moments are held in their order, which a real crystal may have lost at 300 K. Another order, even of nearly the same energy, can halve or double a heavy mass.", "These masses can depend strongly on the U, and with the same U two codes differed by a quarter in one of our tests. Real carriers in such a crystal may hop as small polarons, which are left out.", "The remaining notes are on the crystal's structure and ground state.", "In our tests on oxides of divalent Mn or Ni, the gap in r²SCAN with a U was mostly too narrow, by up to 1.8 eV.", "r²SCAN+U can choose the wrong magnetic order, or give one to a crystal that really has none.", "With a U, an order of the d orbitals can distort a crystal far more than it really does."], "caution": "Some of these results are doubtful; see the notes after them.", "values": {"electron_mass_mₑ": 0.14, "electron_masses_by_direction_mₑ": {"along c": 0.12, "along b": 0.14, "along a": 0.18}, "electron_density_of_states_mass_mₑ": 0.13, "effective_density_of_conduction_states_at_300_K_per_cm3": 1.2e+18, "distance_to_the_next_conduction_band_of_its_spin_eV": 2.35, "hole_mass_mₑ": 2.9, "hole_masses_by_direction_mₑ": {"along c": 1.2, "along a": 6.6, "along b": 36}, "hole_density_of_states_mass_mₑ": 4.4, "effective_density_of_valence_states_at_300_K_per_cm3": 2.3e+20, "distance_to_the_next_valence_band_of_its_spin_eV": 0.0}, "structure": {"cell": {"a": 6.456, "b": 9.203, "c": 6.565}, "sites": [["Tl", "4a", 0, 0, 0], ["Tl", "4b", 0.25, 0.2484, 0.2475], ["Ni", "4b", 0.25, 0.6232, 0.0019], ["O", "4b", 0.25, 0.0053, 0.7559], ["O", "4b", 0.25, 0.5011, 0.7455], ["O", "8c", 0.0025, 0.2484, 0.9947]], "relaxed_in": "r²SCAN+U (U = 2.4 eV on Ni)", "starting_structure": "a calculated one from the Open Quantum Materials Database"}, "ground_state": {"method": "r²SCAN+U", "program": "dft", "energy_above_hull_meV_per_atom": 172, "magnetic_order": "antiferromagnetic"}, "notes_on_the_results": {"notes": ["The gap of these bands, 0.10 eV, is well under HSE06's, 0.84, but HSE06 can overstate the gaps of such compounds, so either may be the nearer.", "The real crystal may be a metal, without these band edges.", "The magnetic cell is twice as large as the crystal's primitive cell. That folds the bands, so the next band can be the same one, brought from another wavevector.", "The remaining notes are on the crystal's structure and ground state.", "The crystal's relaxation began in space group I4_1/amd with 14 atoms in the primitive cell, and didn't keep that symmetry.", "Another structure of this formula, one built by analogy with a form of NiGa₂O₄, in space group Imma, lies 133 meV per atom below the crystal.", "The ground state's band edges weren't searched for again with spin–orbit coupling, so its gap with that may be too wide."]}, "run_times": {"this_property": ["r²SCAN+U single point with band energies, 6 runs (28 atoms, 256 k-points, spin-polarised): from 82 s (bands at 79 k-points) to 5.0 min (bands at 320 k-points) on 16 vCPUs (Intel Xeon), summing to 20 min.", "BoltzTraP2, band interpolation and Boltzmann transport (28 atoms, 20 bands, 547 irreducible k-points): 13 s on 4 vCPUs (AMD EPYC).", "Together these used 5.4 vCPU-hours."]}}